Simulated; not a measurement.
{"formula": "CaLa2S4", "space_group": "I-42d", "property": "quasiparticle band gap", "method": {"name": "G₀W₀ from r²SCAN with the DFT code's correction for the incomplete basis and the self-energy's off-diagonal terms, without phonons or spin–orbit coupling, but for the values that name the coupling", "program": "The DFT code, with the basis correction and the off-diagonal terms from", "known_error": "In our tests on 3 compounds of La or Th, G₀W₀ from r²SCAN with the basis correction and the off-diagonal terms missed 3 measured band gaps by 0.4 eV on average (by 7% in the median) and by 0.6 at worst, and was always too wide. Spin–orbit coupling was included in those tests."}, "notes": ["For the gap with spin–orbit coupling, each band edge is moved as the coupling moves it in r²SCAN.", "Excitons absorb light below this gap: by some tens of meV in a covalent semiconductor, by up to several tenths of an eV in an oxide, and by 1 to 4 eV where molecular ions or separate groups, such as NO₂⁻ or VO₄³⁻, hold them.", "Coordinates of k are in the reciprocal axes of the conventional cell."], "caution": "Some of these results are doubtful; see the notes after them.", "structure": {"cell": {"a": 8.686, "c": 8.749}, "sites": [["Ca", "4a", 0, 0, 0], ["La", "8d", 0.3689, 0.25, 0.125], ["S", "16e", 0.0721, 0.181, 0.3041]], "relaxed_in": "r²SCAN", "starting_structure": "a calculated one from the Materials Project"}, "values": {"band_gap_eV": 3.49, "gap_type": "indirect, but nearly direct", "valence_top_at": "zone-boundary point k = (0, 0, 1)", "conduction_bottom_at": "Γ", "least_direct_gap_eV": 3.52, "least_direct_gap_at": "Γ", "numerical_error_eV": 0.25, "quasiparticle_weight_at_valence_top": 0.77, "quasiparticle_weight_at_conduction_bottom": 0.79, "gap_between_the_same_states_in_r²SCAN_eV": 2.54, "gap_between_the_same_states_with_bare_exchange_eV": 9.8, "band_gap_with_spin_orbit_eV": 3.47, "gap_type_with_spin_orbit": "direct, or nearly so", "valence_top_with_spin_orbit_at": "Γ", "least_direct_gap_with_spin_orbit_eV": 3.47}, "measured": ["Measured on CaLa2S4 (Th3P4 type, I-43d): band gap 2.7 eV (powder)."], "ground_state": {"method": "r²SCAN", "program": "dft", "energy_above_hull_meV_per_atom": 14, "band_gap_eV": 2.54, "magnetic_order": "none"}, "notes_on_the_results": {"notes": ["Other k-points, in another valley or along a flat band, lie so near an edge in energy that whether the gap is direct is too close to tell. Taken at face value, the valence band is 0.03 eV lower at Γ than at the zone-boundary point k = (0, 0, 1).", "On 16 k-points, with the screening and the empty bands cut off at 100 eV, G₀W₀'s gap is an unconverged 3.45 eV between the two states that form the edges with the basis correction, but before the bands mix. Extrapolating the mesh, from 8 and 16 points, changes that by +0.02 eV. The DFT code's own correction for the incomplete basis, taken from two further runs on that finer mesh, one without it and one with it and with the program's own choice of bands and screening cutoff, changes it by +0.12 eV. The self-energy's off-diagonal terms, which let the bands mix, are from one more run on that mesh, with more bands, and change the gap by −0.10 eV. The numerical error is about ±0.25 eV, mostly from the basis. The basis's share of that error isn't measured for this crystal, but is taken as 40% of the correction, and at least 0.25 eV. That of the mixing is taken as 1% of the gap.", "r²SCAN can mix the empty f levels of La with the d levels, which the off-diagonal terms can undo.", "The weights Z, the gaps between the same states and any remark on the bands' order are for the states before they mix.", "The compact f levels of La converge very slowly with the basis in GW, so where they form a band edge, the gap rests on the DFT code's correction for that basis, and may be off by a few tenths of an eV.", "Spin–orbit coupling changes r²SCAN's gap by under 0.02 eV.", "The quasiparticle equation is linearised, but for the off-diagonal terms' effect, which is the difference between its roots with and without them. The weights Z are from the runs without the basis correction.", "The DFT code gives the quasiparticle levels and their correction for the basis, and our own scripts extrapolate them in k-points and interpolate them onto a denser mesh of k-points."]}, "run_times": {"this_property": ["G₀W₀@r²SCAN quasiparticle energies with their ground state, 2 runs (14 atoms, 806 bands, 100 eV screening cutoff): 61 s (2×2×2 k-mesh) and 3.1 min (16 k-points) on 4 vCPUs (Intel Xeon).", "r²SCAN single point with band energies (14 atoms, 3×3×3 k-mesh, bands at 1 k-point): 8 s on 4 vCPUs (Intel Xeon).", "G₀W₀@r²SCAN quasiparticle energies without the basis correction, with their ground state (14 atoms, 16 k-points, 806 bands, 100 eV screening cutoff): 90 s on 4 vCPUs (Intel Xeon).", "G₀W₀@r²SCAN quasiparticle energies with the basis correction, with their ground state (14 atoms, 16 k-points, 524 bands, 100 eV screening cutoff): 93 s on 4 vCPUs (Intel Xeon).", "G₀W₀@r²SCAN quasiparticle energies with the basis correction and off-diagonal terms, with their ground state (14 atoms, 16 k-points, 622 bands, 100 eV screening cutoff): 4.5 min on 4 vCPUs (Intel Xeon).", "r²SCAN+SOC single point with band energies (14 atoms, 3×3×3 k-mesh, with a search for the band edges over many further k-points): 21 s on 16 vCPUs (Intel Xeon).", "Together these used 53 vCPU-minutes."]}}